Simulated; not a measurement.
{"formula": "CaGeSiO5", "space_group": "C2/c", "property": "point defect", "of": {"defect": "F on O's site", "site": ["O", "4e", 0, 0.0714, 0.25]}, "method": {"name": "r²SCAN supercell at one k-point, searched from several starting structures in PBEsol, corrected for its size, and set against HSE06's band edges", "program": "VASP 6.6.1, with our DFT code for the band edges and the permittivity, and pydefect 0.10.1 for the correction"}, "notes": ["The remaining notes are on the crystal's structure and ground state.", "The gap in r²SCAN is typically 20 to 30% too narrow, by our tests."], "caution": "Some of these results are doubtful; see the notes after them.", "values": {"host_band_gap_eV": 5.72, "stable_charges": null, "transition_levels": [{"charges": "+1/0", "above_valence_band_eV": null, "below_conduction_band_eV": null}, {"charges": "0/-1", "above_valence_band_eV": null, "below_conduction_band_eV": null}], "formation_energy_with_fermi_level_at_valence_band_top_eV": {"+1": -2.31, "0": null, "-1": 7.09}, "formation_energy_with_fermi_level_in_mid_gap_eV": 0.55, "growth_for_these_energies": {"favours_the_defect": "most", "chemical_potentials_from_elements_at_0_K_eV": {"F": -4.02, "O": -2.73}, "in_equilibrium_with": ["elemental Ge", "solid SiO₂ from the Materials Project", "solid CaF₂ from the Materials Project", "solid GeO₂ from the Materials Project"]}, "unpaired_electrons": {"+1": 0, "0": 1, "-1": 0}}, "structure": {"cell": {"a": 6.483, "b": 8.606, "c": 6.767, "beta": 113.52}, "sites": [["Ca", "4e", 0, 0.3326, 0.25], ["Ge", "4a", 0, 0, 0], ["Si", "4e", 0, 0.6843, 0.25], ["O", "4e", 0, 0.0714, 0.25], ["O", "8f", 0.1014, 0.2063, 0.6121], ["O", "8f", 0.1887, 0.433, 0.9148]], "relaxed_in": "r²SCAN", "starting_structure": "a calculated one from the Open Quantum Materials Database"}, "ground_state": {"method": "r²SCAN", "program": "our DFT code", "energy_above_hull_meV_per_atom": 0, "magnetic_order": "none"}, "notes_on_the_results": {"notes": ["Charges from +1 to −1 were calculated, in a supercell of 80 atoms whose images lie 9.6 Å apart. There, at one mean-value k-point, away from Γ, VASP relaxed 13 defect structures with PBEsol, and then, with r²SCAN, the best at each charge that the defect held. A relaxation stops, often at its first step in the second functional, once it is predicted to gain under 4 meV more in the first or 8 meV in the second, and that gain is counted. One that runs out of steps may have up to 50 meV left. The size correction (after Kumagai and Oba) uses a static permittivity of 9.5 to 11.9 by axis. Of three sites it is on the one that is lowest at a charge of +1, by 0.21 and 0.64 eV in PBEsol. Its other charges were started only there, and on another site its levels may differ.", "Aligned by the mean electrostatic potential, HSE06's valence-band top lies 0.87 eV below r²SCAN's, and its conduction-band bottom 0.32 eV above r²SCAN's, whose gap is 4.53 eV with the supercell's settings. Unless it is said below, a deep level stays put while those edges move, so its depth changes by that edge's shift.", "The charges' crossing (+1/−1) lies 4.70 eV above the valence-band top.", "At a charge of +1, it has 2 Ge at 1.94 Å and 1 Ca at 2.32 Å, where O had 2 Ge at 1.80 Å and 1 Ca at 2.25 Å. At a charge of −1, it has 1 Ge at 1.79 Å and 1 Ca at 2.19 Å, where O had 2 Ge at 1.80 Å and 1 Ca at 2.25 Å (of which 1 Ge is now 2.28 Å away), and lies 0.4 Å off the site. At a charge of 0 the defect has the localised electron. 43% of its orbital is on one Ge, with 33% in all on four O and 6% on one F nearby. The Ge's 5 bonds to O, of 1.76 to 1.91 Å, lengthen by between 0.02 and 0.18 Å, and its bond to F, of 1.94 Å, lengthens by 0.20 Å.", "The following capture's numbers are only for information, and aren't settled, since the energy of one of its two charges isn't. At a charge of 0 the defect can capture a hole from the valence-band top, which frees 4.37 eV. The atoms then move, by 3.0 amu^½ Å in mass-weighted distance, and give 1.91 eV to phonons, so the emission peaks at 2.47 eV. Of that relaxation, 0.42 eV is the correction for the cell's size, mostly for the ions' polarisation beyond it. The motion and its forces are only those within the cell. By the forces that set off that motion, the phonons' mean energy is 70 meV, and so the Huang–Rhys factor is 27. That makes the band 0.86 eV wide at half its height in the cold, and 0.92 eV at 300 K. The two states' parabolas cross 0.80 eV up, which is the classical barrier to capture without light. Any error in HSE06's gap passes into these energies.", "At a charge of 0 the electron is loosely trapped. In our tests such ones came out up to 1.1 eV deeper than in HSE06, so that charge's energy and levels aren't settled.", "These numbers aren't settled, and are only for information. The charges that came out stable are +1, 0 and −1. With the Fermi level at the valence-band top, the formation energy came out at 2.06 eV at a charge of 0. A localised carrier's energy is from an orbital of the distorted cell without it, and moves with its band edge from r²SCAN to HSE06. Counted from the valence-band top, the runs put the level (+1/0) at 4.37 eV and the level (0/−1) at 5.03 eV.", "F₂ and O₂ are taken as no richer than at 1000 K and 1 bar, and all else is at 0 K. With the Fermi level less than 2.31 eV above the valence-band top its energy is below zero, so it would form until it had pushed the Fermi level back.", "Only the nearest neighbours are listed, so longer bonds may be left out. HSE06 often makes so wide a gap too narrow, by a few tenths of an eV or, in the widest, by over 2 eV, so levels may lie further from one edge or both than is given, and one just inside the true gap may be missed. The edges' error also passes into the formation energies of charged states, and of those with a shallow or localised carrier."], "on_the_method": {"known_error": "Twenty donors' levels were 0.15 eV from measured ones on average, but the seven deeper than 0.1 eV were 0.4 off and the worst 1.4; formation energies were 0.5 eV off for Schottky and Frenkel pairs, nearly all in halides, and a like calculation of neutral oxygen vacancies was 0.8 eV off."}}, "run_times": {"this_property": ["Our DFT code, r²SCAN single point (16 atoms, 63 k-points): 8 s on 4 vCPUs (AMD EPYC).", "Our DFT code, HSE06 single point with band energies (16 atoms, 30 k-points, bands at 1 k-point): 46 s on 16 vCPUs (AMD EPYC).", "Our DFT code, r²SCAN single point with band energies (16 atoms, 135 k-points, bands at 4 k-points): 15 s on 4 vCPUs (AMD EPYC).", "Our DFT code, r²SCAN DFPT Γ-point phonons, permittivity and Born charges with their ground state (16 atoms, 63 k-points, further k-points of its own for the field's response): 18 s on 16 vCPUs (AMD EPYC).", "pydefect, finite-size charge corrections, 15 runs: 2 to 3 s each on 4 vCPUs, summing to 36 s.", "Its runs, timed or not, include those on the perfect crystal, and any on an element, but not those behind its hull of competing phases."]}}